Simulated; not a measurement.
{"material": "amorphous In₆₀Sn₃₀Zn₁₀ oxide", "nominal_atomic_percent": {"In": 23.08, "O": 61.54, "Sn": 11.54, "Zn": 3.85}, "how_its_cells_were_made": "The learned potential PET-MAD-S 1.6 cooled 6 melts of about 104 atoms (starting temperature 3700 to 4000 K) at 81 to 260 K/ps, with its pressure corrected to DFT's, to 45% of their starting temperature, and then to 300 K in a few ps. VASP, in r²SCAN+rVV10 without spin, then relaxed each glass's atoms and volume at 0 K. Springs kept the hot anions from pairing. So fast a quench leaves more disorder than a real glass has, and the composition may really crystallise or unmix.", "cell": "Number 6 of 6. One cell's values scatter about the glass's.", "atoms_in_the_cell": {"In": 24, "O": 64, "Sn": 12, "Zn": 4}, "structure": {"method": "A learned potential's quench, last relaxed in r²SCAN+rVV10 by our DFT code.", "cubic_cell_side_angstrom": 10.94, "positions_angstrom": {"In": [[8.79, 2.64, 10.59], [4.13, 8.2, 1.26], [5.27, 0.06, 6.9], [3.29, 8.33, 5.97], [1.82, 2.66, 3.29], [9.04, 7.77, 6.65], [3.13, 3.54, 6.98], [5.63, 5.51, 6.76], [0.46, 8.97, 8.42], [6.31, 2.83, 1.9], [10.02, 5.35, 9.19], [0.3, 4.76, 1.32], [1.02, 7.89, 0.38], [8.74, 7.86, 0.42], [1.45, 2.97, 9.68], [8.61, 10.76, 9.25], [7.89, 3.07, 7.49], [8.84, 4.98, 4.44], [5.72, 2.76, 5.18], [8.43, 0.04, 6.2], [0.34, 0.27, 0.58], [3.72, 5.76, 3.98], [3.74, 4.43, 1.22], [1.21, 10.6, 4.12]], "O": [[8.1, 4.46, 9.59], [7.12, 9.26, 2.89], [4.31, 6.23, 0.17], [7.77, 7.29, 9.5], [7.34, 6.36, 0.96], [4.47, 8.97, 7.69], [4.93, 7.33, 2.93], [9.61, 9.7, 7.6], [6.82, 1.39, 6.36], [5.85, 1.65, 3.49], [7.36, 1.74, 9.26], [8.03, 3.76, 2.86], [1.93, 0.48, 2.43], [10.25, 0.16, 2.38], [5.3, 1.26, 0.31], [5.23, 8.96, 10.27], [3.99, 1.71, 6.26], [7.2, 4.3, 5.8], [8.06, 1.7, 1.33], [10.57, 3.72, 10.49], [10.83, 9.09, 4.4], [10.43, 6.46, 0.07], [1.19, 5.14, 8.57], [4.83, 7.02, 5.43], [4.46, 0.59, 8.8], [9.47, 1.55, 7.14], [2.01, 1.34, 10.82], [10.28, 6.5, 5.42], [9.79, 3.12, 4.7], [5.74, 3.84, 0.01], [1.43, 2.26, 7.68], [5.44, 9.78, 5.15], [2.8, 9.76, 0.33], [3.57, 2.49, 2.03], [1.87, 7.69, 2.2], [2.25, 4.69, 2.82], [9.75, 4.19, 7.36], [4.36, 4.3, 5.39], [1.1, 1.59, 4.98], [10.36, 7.05, 8.05], [6.98, 7.36, 6.79], [3.34, 5.7, 7.38], [7.97, 9.79, 0.04], [0.05, 2.76, 2.1], [4.79, 10.21, 1.92], [3.52, 3.51, 9.21], [7.55, 6.59, 4.06], [7.01, 10.05, 7.95], [1.35, 4.25, 5.85], [5.82, 3.57, 7.93], [2.67, 10.21, 5.48], [10.42, 5.61, 2.99], [8.28, 9.08, 5.2], [10.05, 1.06, 10.04], [1.59, 7.93, 7.04], [5.4, 6.33, 8.78], [5.22, 4.56, 2.73], [10.81, 9.35, 10.45], [2.04, 6.83, 4.79], [1.94, 10.42, 8.38], [2.04, 4.79, 0.05], [9.87, 8.22, 2.16], [2.4, 7.73, 9.69], [8.59, 0.56, 4.17]], "Sn": [[0.38, 7.25, 3.61], [6.43, 8.11, 4.62], [3.07, 5.81, 9.38], [10.89, 2.8, 6.35], [6.57, 5.62, 10.26], [9.27, 2.08, 2.99], [5.32, 2.35, 9.47], [3.48, 0.68, 1.18], [3.5, 9.71, 9.36], [1.02, 6.06, 6.68], [9.06, 9.68, 3.29], [6.27, 8.26, 8.55]], "Zn": [[6.49, 5.97, 2.58], [5.87, 10.73, 3.48], [2.33, 0.66, 6.83], [6.28, 10.41, 0.56]]}}, "density": {"method": "The volume that VASP's r²SCAN+rVV10 gave after the learned potential's quench.", "known_error": "It was 4% from the measured density (root mean square) in 45 oxide glasses and dense films.", "g_per_cm3": 6.93}, "thermal_conductivity": {"method": "Calculated by the harmonic theory of Allen and Feldman, in r²SCAN+rVV10 without spin, by our plane-wave PAW DFT code. That relaxed the cell's atoms again at its volume, to 0.003 eV/Å, and found its force constants by perturbation theory, at 500 eV and Γ. They were interpolated to 4×4×4 wavevectors, with the long-ranged forces of the Born charges. A mode's diffusivity sums its couplings to the others by the heat flux, and we gave that sum's delta function a Gaussian's standard deviation of 0.98 meV, which is four spacings of the lower half of the modes. The modes have Bose–Einstein statistics, and the structure is frozen at every temperature. Anharmonicity, the long free paths of sound waves, any electrons' heat and a film's interfaces are left out.", "known_error": "It usually reads low, and it failed its check on films. For about 55 bulk oxide glasses at room temperature, it gave a median 0.8 of the measured value, and 0.65 to 1.1 for eight in ten. About a quarter of those were measured as diffusivities, which we multiplied by our own heat capacities. For 19 oxide and nitride films the median was 0.8 too, but that range was 0.5 to 1.6, and it predicted the changes between one laboratory's films no better than assuming none. In–Zn and In–Ga–Zn oxides read 0.45 to 0.75, and no oxide of Hf or Zr could be checked. Other temperatures are nearly unchecked, and the cold values can be much lower still, as Si₃N₄'s was at 100 K.", "at_300_k_w_per_m_k": 0.865, "along_x_y_and_z_at_300_k_w_per_m_k": [0.86, 0.94, 0.794], "by_temperature_w_per_m_k": {"100 K": 0.481, "150 K": 0.635, "200 K": 0.741, "250 K": 0.815, "300 K": 0.865, "400 K": 0.925, "500 K": 0.958, "600 K": 0.977}}, "dielectric_response": {"method": "Perturbation theory in r²SCAN+rVV10 by our DFT code, on a shifted 2×2×2 mesh, with the ions' part from the harmonic modes at Γ. One soft mode can dominate that part in a cell.", "known_error": "These weren't themselves checked against measurements. In 356 oxide cells both constants were a median 2% above those of a method in VASP, whose static constant erred by about 25% against measured oxides. That one was 1.6 to 1.8 times too high for five of nine films with much La or Zr, and only 0.4 to 0.6 of the four highest measured constants, those of Nb₂O₅, SrTa₂O₆, LaLuO₃ and a bismuth borate.", "electronic_dielectric_constant": 4.55, "static_dielectric_constant": 18.5, "mean_born_charges_e": {"In": 3.33, "O": -2.16, "Sn": 4.13, "Zn": 2.17}}, "notes_on_the_results": {"remarks": ["2 of the 6 melts showed Bragg peaks at first, and ended amorphous only when cooled again, faster."]}, "run_times": ["r²SCAN+rVV10 relaxation, perturbation theory with a field and Allen–Feldman sums in our DFT code (104 atoms): 793 s on 16 vCPUs (AMD EPYC)."]}